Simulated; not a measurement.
{"formula": "Ca5Zr3F22", "space_group": "P2_12_12", "property": "elastic stiffness", "method": {"name": "r²SCAN, from the stresses under strains of about 1% with the atoms relaxed, at 0 K", "program": "dft", "known_error": "In our tests of r²SCAN on semiconductors and insulators without moments, the bulk modulus was typically 6% from the measured one (167 crystals), and the shear modulus 4%, mostly too high (57)."}, "notes": ["The constants are the independent ones, in Voigt's notation, with x along a and y in the plane of a and b.", "The first three moduli are a polycrystal's, as Hill's means of Reuss's and Voigt's bounds, and they give the sound speeds and the Debye temperature. The hydrostatic bulk modulus is a single crystal's, in the limit of zero pressure. The minimum conductivity is Cahill's estimate of what vibrations alone would carry in the same solid fully disordered, at high temperature, and isn't the crystal's.", "An elastically stable crystal can still have unstable vibrations.", "The remaining notes are on the crystal's structure and ground state.", "The gap of a halide in r²SCAN is typically 25 to 35% too narrow, by our tests."], "values": {"bulk_modulus_GPa": 91.7, "shear_modulus_GPa": 41.4, "young_modulus_GPa": 108, "poisson_ratio": 0.3, "elastically_stable": true, "elastic_constants_GPa": {"C11": 169, "C12": 63.8, "C13": 73.1, "C22": 147, "C23": 66.0, "C33": 114, "C44": 67.3, "C55": 32.7, "C66": 41.0}, "density_g_per_cm3": 4.06, "hydrostatic_bulk_modulus_GPa": 90.5, "bulk_modulus_bounds_GPa": [90.5, 92.8], "shear_modulus_bounds_GPa": [39.4, 43.3], "universal_anisotropy_index": 0.52, "bulk_over_shear_modulus": 2.22, "young_moduli_along_x_y_z_GPa": [118, 105, 70.4], "linear_compressibilities_along_x_y_z_per_TPa": [2.34, 3.42, 5.29], "longitudinal_sound_speed_km_per_s": 6.02, "transverse_sound_speed_km_per_s": 3.19, "mean_sound_speed_km_per_s": 3.57, "debye_temperature_K": 462, "minimum_lattice_thermal_conductivity_W_per_m_K": 1.3}, "structure": {"cell": {"a": 7.387, "b": 9.993, "c": 9.893}, "sites": [["Ca", "2a", 0, 0, 0.0183], ["Ca", "2a", 0, 0, 0.4621], ["Ca", "2b", 0, 0.5, 0.9409], ["Ca", "4c", 0.2366, 0.2885, 0.2475], ["Zr", "2b", 0, 0.5, 0.5392], ["Zr", "4c", 0.2475, 0.2123, 0.7772], ["F", "4c", 0.0037, 0.1971, 0.8788], ["F", "4c", 0.0167, 0.6552, 0.1204], ["F", "4c", 0.0574, 0.8506, 0.2904], ["F", "4c", 0.0647, 0.1528, 0.6291], ["F", "4c", 0.0818, 0.6165, 0.3709], ["F", "4c", 0.0887, 0.3905, 0.7139], ["F", "4c", 0.2166, 0.0093, 0.8296], ["F", "4c", 0.2215, 0.6111, 0.605], ["F", "4c", 0.2254, 0.3939, 0.4684], ["F", "4c", 0.2385, 0.1127, 0.1053], ["F", "4c", 0.2409, 0.8515, 0.0671]], "relaxed_in": "r²SCAN", "starting_structure": "a measured one from the Crystallography Open Database"}, "ground_state": {"method": "r²SCAN", "program": "dft", "energy_above_hull_meV_per_atom": 0, "magnetic_order": "none"}, "run_times": {"this_property": ["r²SCAN relaxation in a fixed cell for the elastic constants, 7 runs (60 atoms, 24 k-points): from 26 s (1 step) to 61 s (5 steps) on 16 vCPUs (AMD EPYC), summing to 6.0 min."]}}